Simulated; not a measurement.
{"series": "Ions by the loss of H from SiHₙCl, in the gas", "what_changes": "the number of H ligands, n", "about": "These values are gathered from the members' own records, and the series may have further members that aren't given here. A pair of members is compared in the methods that have both. The methods disagree on it if two put it in opposite orders, each by more than any stated margin, and it's otherwise too close to tell if one is within that margin. Signs are counted likewise. A percentage is null where the mean size is within the margin. Agreement between methods doesn't show that they're right.", "quantities": [{"quantity": "the threshold at 0 K of dissociative attachment, with the electron on what is lost, in eV", "methods_and_checks": ["A threshold is the least energy that an electron has to bring for the parts at rest, with no barrier or resonance calculated, and a negative one means that the step gives out energy. Single points in PySCF, in a triple-zeta basis with diffuse functions (quadruple zeta for CCSD(T)), on ωB97X-D3(BJ) structures, with a shared spin–orbit shift and, unless the value is vertical, zero-point energy. A member may never have been made. Each ion has the lowest form that any start reached. Other isomers weren't searched for, and may lie lower. Thresholds of attachment aren't checked against measurements."], "members": [{"member": "e⁻ + SiHCl → SiCl + H⁻", "ωB97M-V": 2.38, "PBE0-D3(BJ)": 2.36, "r²SCAN-D4": 2.28, "B2GP-PLYP-D3(BJ)": 2.5, "CCSD(T)": 2.38}, {"member": "e⁻ + SiH2Cl → SiHCl + H⁻", "ωB97M-V": 1.61, "PBE0-D3(BJ)": 2.0, "r²SCAN-D4": 2.07, "B2GP-PLYP-D3(BJ)": 2.0, "CCSD(T)": 1.77}, {"member": "e⁻ + SiH3Cl → SiH2Cl + H⁻", "ωB97M-V": 3.15, "PBE0-D3(BJ)": 3.1, "r²SCAN-D4": 3.01, "B2GP-PLYP-D3(BJ)": 3.3, "CCSD(T)": 3.18}], "agreement": {"margin": 0.05, "all methods": {"on_each_member's_sign": {"agree": 3, "disagree": 0}, "on_each_pair's_order": {"agree": 3, "disagree": 0}}, "PBE0-D3(BJ) against ωB97M-V": {"on_each_member's_sign": {"agree": 3, "disagree": 0}, "on_each_pair's_order": {"agree": 3, "disagree": 0}, "mean_difference": 0.107, "mean_absolute_difference_as_percent_of_the_mean_size": 6.4, "mean_absolute_difference_in_changes_between_members_as_percent_of_their_mean_size": 28.6}, "r²SCAN-D4 against ωB97M-V": {"on_each_member's_sign": {"agree": 3, "disagree": 0}, "on_each_pair's_order": {"agree": 3, "disagree": 0}, "mean_difference": 0.0733, "mean_absolute_difference_as_percent_of_the_mean_size": 9.8, "mean_absolute_difference_in_changes_between_members_as_percent_of_their_mean_size": 39.0}, "B2GP-PLYP-D3(BJ) against ωB97M-V": {"on_each_member's_sign": {"agree": 3, "disagree": 0}, "on_each_pair's_order": {"agree": 3, "disagree": 0}, "mean_difference": 0.22, "mean_absolute_difference_as_percent_of_the_mean_size": 9.2, "mean_absolute_difference_in_changes_between_members_as_percent_of_their_mean_size": 17.5}, "CCSD(T) against ωB97M-V": {"on_each_member's_sign": {"agree": 3, "disagree": 0}, "on_each_pair's_order": {"agree": 3, "disagree": 0}, "mean_difference": 0.0633, "mean_absolute_difference_as_percent_of_the_mean_size": 2.7, "mean_absolute_difference_in_changes_between_members_as_percent_of_their_mean_size": 10.4}}}, {"quantity": "the threshold at 0 K of dissociative ionisation, in eV", "methods_and_checks": ["A threshold is the least energy that an electron has to bring for the parts at rest, with no barrier or resonance calculated, and a negative one means that the step gives out energy. Single points in PySCF, in a triple-zeta basis with diffuse functions (quadruple zeta for CCSD(T)), on ωB97X-D3(BJ) structures, with a shared spin–orbit shift and, unless the value is vertical, zero-point energy. A member may never have been made. Each ion has the lowest form that any start reached. Other isomers weren't searched for, and may lie lower. The check that follows covers only the members that are marked as within it. On 16 measured thresholds of dissociative ionisation (of halomethanes, three hydrides and three carbonyls), ωB97M-V is off by a mean of 0.25 eV (2.1%), which passes the limit of 3% that was set beforehand, as do its trends."], "members": [{"member": "e⁻ + SiHCl → SiCl⁺ + H + 2 e⁻", "ωB97M-V": 10.26, "PBE0-D3(BJ)": 10.39, "r²SCAN-D4": 10.44, "B2GP-PLYP-D3(BJ)": 10.28, "CCSD(T)": 10.4}, {"member": "e⁻ + SiH2Cl → SiHCl⁺ + H + 2 e⁻", "ωB97M-V": 11.5, "PBE0-D3(BJ)": 11.58, "r²SCAN-D4": 11.64, "B2GP-PLYP-D3(BJ)": 11.52, "CCSD(T)": 11.66}, {"member": "e⁻ + SiH3Cl → SiH2Cl⁺ + H + 2 e⁻", "ωB97M-V": 11.66, "PBE0-D3(BJ)": 11.66, "r²SCAN-D4": 11.73, "B2GP-PLYP-D3(BJ)": 11.63, "CCSD(T)": 11.76}], "agreement": {"margin": 0.05, "all methods": {"on_each_member's_sign": {"agree": 3, "disagree": 0}, "on_each_pair's_order": {"agree": 3, "disagree": 0}}, "PBE0-D3(BJ) against ωB97M-V": {"on_each_member's_sign": {"agree": 3, "disagree": 0}, "on_each_pair's_order": {"agree": 3, "disagree": 0}, "mean_difference": 0.07, "mean_absolute_difference_as_percent_of_the_mean_size": 0.6, "mean_absolute_difference_in_changes_between_members_as_percent_of_their_mean_size": 9.3}, "r²SCAN-D4 against ωB97M-V": {"on_each_member's_sign": {"agree": 3, "disagree": 0}, "on_each_pair's_order": {"agree": 3, "disagree": 0}, "mean_difference": 0.13, "mean_absolute_difference_as_percent_of_the_mean_size": 1.2, "mean_absolute_difference_in_changes_between_members_as_percent_of_their_mean_size": 7.9}, "B2GP-PLYP-D3(BJ) against ωB97M-V": {"on_each_member's_sign": {"agree": 3, "disagree": 0}, "on_each_pair's_order": {"agree": 3, "disagree": 0}, "mean_difference": 0.00333, "mean_absolute_difference_as_percent_of_the_mean_size": 0.2, "mean_absolute_difference_in_changes_between_members_as_percent_of_their_mean_size": 3.6}, "CCSD(T) against ωB97M-V": {"on_each_member's_sign": {"agree": 3, "disagree": 0}, "on_each_pair's_order": {"agree": 3, "disagree": 0}, "mean_difference": 0.133, "mean_absolute_difference_as_percent_of_the_mean_size": 1.2, "mean_absolute_difference_in_changes_between_members_as_percent_of_their_mean_size": 4.3}}}, {"quantity": "the threshold at 0 K of dissociative attachment, with the electron on what remains, in eV", "methods_and_checks": ["A threshold is the least energy that an electron has to bring for the parts at rest, with no barrier or resonance calculated, and a negative one means that the step gives out energy. Single points in PySCF, in a triple-zeta basis with diffuse functions (quadruple zeta for CCSD(T)), on ωB97X-D3(BJ) structures, with a shared spin–orbit shift and, unless the value is vertical, zero-point energy. A member may never have been made. Each ion has the lowest form that any start reached. Other isomers weren't searched for, and may lie lower. Thresholds of attachment aren't checked against measurements."], "members": [{"member": "e⁻ + SiHCl → SiCl⁻ + H", "ωB97M-V": 2.03, "PBE0-D3(BJ)": 1.64, "r²SCAN-D4": 1.59, "B2GP-PLYP-D3(BJ)": 1.84, "CCSD(T)": 1.88}, {"member": "e⁻ + SiH2Cl → SiHCl⁻ + H", "ωB97M-V": 1.32, "PBE0-D3(BJ)": 1.3, "r²SCAN-D4": 1.38, "B2GP-PLYP-D3(BJ)": 1.39, "CCSD(T)": 1.36}, {"member": "e⁻ + SiH3Cl → SiH2Cl⁻ + H", "ωB97M-V": 1.98, "PBE0-D3(BJ)": 1.94, "r²SCAN-D4": 2.01, "B2GP-PLYP-D3(BJ)": 2.07, "CCSD(T)": 2.06}], "agreement": {"margin": 0.05, "all methods": {"on_each_member's_sign": {"agree": 3, "disagree": 0}, "on_each_pair's_order": {"agree": 2, "disagree": 0, "too_close_to_tell": 1}}, "PBE0-D3(BJ) against ωB97M-V": {"on_each_member's_sign": {"agree": 3, "disagree": 0}, "on_each_pair's_order": {"agree": 2, "disagree": 0, "too_close_to_tell": 1}, "mean_difference": -0.15, "mean_absolute_difference_as_percent_of_the_mean_size": 8.4, "mean_absolute_difference_in_changes_between_members_as_percent_of_their_mean_size": 52.1}, "r²SCAN-D4 against ωB97M-V": {"on_each_member's_sign": {"agree": 3, "disagree": 0}, "on_each_pair's_order": {"agree": 2, "disagree": 0, "too_close_to_tell": 1}, "mean_difference": -0.117, "mean_absolute_difference_as_percent_of_the_mean_size": 9.9, "mean_absolute_difference_in_changes_between_members_as_percent_of_their_mean_size": 70.4}, "B2GP-PLYP-D3(BJ) against ωB97M-V": {"on_each_member's_sign": {"agree": 3, "disagree": 0}, "on_each_pair's_order": {"agree": 2, "disagree": 0, "too_close_to_tell": 1}, "mean_difference": -0.01, "mean_absolute_difference_as_percent_of_the_mean_size": 6.6, "mean_absolute_difference_in_changes_between_members_as_percent_of_their_mean_size": 39.4}, "CCSD(T) against ωB97M-V": {"on_each_member's_sign": {"agree": 3, "disagree": 0}, "on_each_pair's_order": {"agree": 2, "disagree": 0, "too_close_to_tell": 1}, "mean_difference": -0.01, "mean_absolute_difference_as_percent_of_the_mean_size": 5.1, "mean_absolute_difference_in_changes_between_members_as_percent_of_their_mean_size": 32.4}}}]}